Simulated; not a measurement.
{"formula": "AlSnF5", "space_group": "Immm", "property": "Bader charges", "method": {"name": "r²SCAN, with Bader's analysis of the density", "program": "our DFT code", "known_error": "In our tests on over 100 crystals, our DFT code's and VASP's mean charges of an element differed by 0.01 e in the median, and by about 0.3 e at most, in perchlorates, where our DFT code's match a calculation with all the electrons."}, "notes": ["A Bader charge is not an oxidation state: in a salt it's usually smaller, and in an alloy it also counts how the atoms share the space.", "Our own script averages the atoms' charges, and gives any maximum of the density on a bond between two like atoms of a non-metal or metalloid to those atoms.", "The values leave out spin–orbit coupling.", "The remaining notes are on the crystal's structure and ground state.", "The gap of a halide in r²SCAN is typically 25 to 35% too narrow, by our tests."], "structure": {"cell": {"a": 3.73, "b": 6.815, "c": 8.168}, "sites": [["Al", "2a", 0, 0, 0], ["Sn", "2c", 0.5, 0.5, 0], ["F", "2b", 0, 0.5, 0.5], ["F", "4g", 0, 0.2676, 0], ["F", "4i", 0, 0, 0.2168]], "relaxed_in": "r²SCAN", "starting_structure": "a calculated one from the Materials Project"}, "values": {"mean_charges_e": {"Al": 2.65, "Sn": 1.72, "F": -0.87}, "mean_basin_volumes_Å3": {"Al": 3.1, "Sn": 20.1, "F": 15.9}}, "ground_state": {"method": "r²SCAN", "program": "our DFT code", "energy_above_hull_meV_per_atom": 97, "magnetic_order": "none"}, "run_times": {"this_property": ["Our DFT code, r²SCAN single point with Bader charges (7 atoms, 360 k-points): 10 s on 4 vCPUs (AMD EPYC)."]}}